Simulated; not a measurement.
{"formula": "Sc2S3", "space_group": "Pnma", "property": "Bader charges", "method": {"name": "r²SCAN, with Bader's analysis of the density", "program": "our DFT code", "known_error": "In our tests on over 100 crystals, our DFT code's and VASP's mean charges of an element differed by 0.01 e in the median, and by about 0.3 e at most, in perchlorates, where our DFT code's match a calculation with all the electrons."}, "notes": ["A Bader charge is not an oxidation state: in a salt it's usually smaller, and in an alloy it also counts how the atoms share the space.", "Our own script averages the atoms' charges, and gives any maximum of the density on a bond between two like atoms of a non-metal or metalloid to those atoms.", "The remaining notes are on the crystal's structure and ground state.", "The gap in r²SCAN is typically 20 to 30% too narrow, by our tests."], "caution": "The crystal's structure or ground state is in some doubt; see the notes after the results.", "values": {"mean_charges_e": {"Sc": 1.88, "S": -1.25}, "mean_basin_volumes_Å3": {"Sc": 10.3, "S": 26.3}}, "structure": {"cell": {"a": 6.731, "b": 9.556, "c": 6.188}, "sites": [["Sc", "4a", 0, 0, 0], ["Sc", "4c", 0.102, 0.25, 0.4535], ["S", "4c", 0.4383, 0.25, 0.6613], ["S", "8d", 0.182, 0.5839, 0.6751]], "relaxed_in": "r²SCAN", "starting_structure": "a calculated one from the Materials Project"}, "ground_state": {"method": "r²SCAN", "program": "our DFT code", "energy_above_hull_meV_per_atom": 93, "magnetic_order": "none"}, "notes_on_the_results": {"notes": ["The remaining notes are on the crystal's structure and ground state.", "The crystal lies 93 meV per atom above another structure of this formula, one from the Materials Project in space group Fddd."]}, "run_times": {"this_property": ["Our DFT code, r²SCAN single point with Bader charges (20 atoms, 96 k-points): 43 s on 4 vCPUs (Intel Xeon)."]}}